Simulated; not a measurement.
{"formula": "Tm2Cu2O5", "space_group": "Pna2_1", "property": "electric field gradients and quadrupole couplings", "method": {"name": "r²SCAN+U (U = 3 eV on Cu)", "program": "our DFT code", "known_error": "In our tests on 74 crystals, none a known magnet or with a U, 83 quadrupole couplings lay typically 10% from the measured ones, but small ones can be far off, and in four salts with nearly degenerate d orbitals Fe's Mössbauer splittings were mostly 1.6 to 3 times too large."}, "notes": ["The gradients are for atoms at rest. Vzz is the tensor's principal value of largest size. A coupling is the size of eQVzz/h, for the isotope's tabulated quadrupole moment Q (Stone, IAEA, INDC(NDS)-0833, 2021). A site's number counts its element's sites in the structure's order.", "The gradients are those of the magnetic state, whose order, uneven filling of the orbitals or slight distortion can give a site a gradient or an asymmetry that the structure's symmetry forbids. Where it makes a site's atoms differ, the largest is given. An NQR line leaves out the hyperfine field of that order, which would split it.", "Any hyperfine field from the 4f moments of Tm is left out.", "The remaining notes are on the crystal's structure and ground state.", "Tm is calculated as trivalent, with its 4f electrons held in the core, so their moment and levels are left out. Its PAW file is pslibrary's, regenerated with an added f projector that was set by agreement with VASP.", "Tm's empty 4f level may really lie below the conduction band, and narrow the gap.", "In our tests on ten oxides and oxychlorides of divalent Cu, the gap in r²SCAN with a U missed measured ones by 0.4 eV on average, and was from 1.0 too narrow to 0.4 too wide.", "r²SCAN+U can choose the wrong magnetic order, or give one to a crystal that really has none."], "caution": "Some of these results are doubtful; see the notes after them.", "values": {"sites": {"Tm1": {"Vzz_1e21_V_per_m2": null}, "Tm2": {"Vzz_1e21_V_per_m2": null}, "Cu1": {"Vzz_1e21_V_per_m2": -9.69, "asymmetry": 0.24, "Vzz_axis": "at 76° to its shortest bond (to O)", "isotope": "63Cu", "quadrupole_coupling_size_MHz": 51.6, "highest_NQR_line_MHz": 26.0}, "Cu2": {"Vzz_1e21_V_per_m2": -9.47, "asymmetry": 0.25, "Vzz_axis": "at 76° to its shortest bond (to O)", "isotope": "63Cu", "quadrupole_coupling_size_MHz": 50.4, "highest_NQR_line_MHz": 25.4}, "O1": {"Vzz_1e21_V_per_m2": -4.21, "asymmetry": 0.29, "isotope": "17O", "quadrupole_coupling_size_MHz": 2.61, "highest_NQR_line_MHz": 0.769}, "O2": {"Vzz_1e21_V_per_m2": 4.98, "asymmetry": 0.38, "isotope": "17O", "quadrupole_coupling_size_MHz": 3.09, "highest_NQR_line_MHz": 0.901}, "O3": {"Vzz_1e21_V_per_m2": -6.55, "asymmetry": 0.45, "isotope": "17O", "quadrupole_coupling_size_MHz": 4.06, "highest_NQR_line_MHz": 1.17}, "O4": {"Vzz_1e21_V_per_m2": 4.99, "asymmetry": 0.42, "isotope": "17O", "quadrupole_coupling_size_MHz": 3.09, "highest_NQR_line_MHz": 0.897}, "O5": {"Vzz_1e21_V_per_m2": -4.12, "asymmetry": 0.29, "isotope": "17O", "quadrupole_coupling_size_MHz": 2.55, "highest_NQR_line_MHz": 0.752}}}, "structure": {"cell": {"a": 10.7, "b": 3.417, "c": 12.334}, "sites": [["Tm", "4a", 0.0426, 0.22, 0], ["Tm", "4a", 0.2077, 0.2202, 0.3296], ["Cu", "4a", 0.0108, 0.3414, 0.7171], ["Cu", "4a", 0.2387, 0.1542, 0.6131], ["O", "4a", 0.0714, 0.2794, 0.5661], ["O", "4a", 0.0764, 0.7259, 0.357], ["O", "4a", 0.1248, 0.3195, 0.1649], ["O", "4a", 0.1738, 0.7209, 0.9732], ["O", "4a", 0.1781, 0.2158, 0.7644]], "relaxed_in": "r²SCAN+U (U = 3 eV on Cu)", "starting_structure": "a measured one from the Crystallography Open Database"}, "ground_state": {"method": "r²SCAN+U", "program": "our DFT code", "energy_above_hull_meV_per_atom": 17, "magnetic_order_without_4f_moments": "antiferromagnetic"}, "notes_on_the_results": {"notes": ["In 10²¹ V/m², Vzz comes out as +17.6 (asymmetry 0.09) at Tm1 and +18.5 (asymmetry 0.23) at Tm2. That isn't given as a value, since the 4f electrons are frozen as a round shell, which leaves out their own gradient.", "By Löwdin's projections, Cu1's d orbitals hold 9.31 electrons, and dxy + dx²−y² − (dxz + dyz)/2 − dz² is −0.59, with z along the axis of Vzz; Cu2's d orbitals hold 9.31 electrons, and dxy + dx²−y² − (dxz + dyz)/2 − dz² is −0.59, with z along the axis of Vzz. These counts move charge from anions to cations, so they compare only between sites with like neighbours, and to about 0.03 electron. A positive imbalance makes Vzz more positive, but uneven p orbitals, which aren't counted, often outweigh it.", "The remaining notes are on the crystal's structure and ground state.", "The electrons with a U may settle in several states, and this is the lowest that a search found in this cell."]}, "run_times": {"this_property": ["Our DFT code, r²SCAN+U single point with electric field gradients (36 atoms, 108 k-points, spin-polarised): 2.6 min on 16 vCPUs (AMD EPYC).", "Our DFT code, r²SCAN+U single point (36 atoms, 108 k-points, spin-polarised): 2.3 min on 16 vCPUs (AMD EPYC).", "Together these used 78 vCPU-minutes."]}}